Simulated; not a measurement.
{"formula": "MgSiO3", "space_group": "R-3", "property": "relaxed structure and ground state", "method": {"name": "vdW-DF-cx", "program": "VASP 6.6.1", "in_general": "The crystal is relaxed with density functional theory in VASP, a plane-wave PAW code, using vdW-DF-cx, a nonlocal van der Waals functional, with spin. DFT starts from a learned potential's guess (PET-MAD or PET-OMat) where that lies near the starting structure, and from the starting structure too where the guess goes far. A few collinear magnetic orders are tried wherever a moment survives, and the relaxation keeps the starting symmetry unless such an order lowers it. All this is at 0 K, for perfectly ordered crystals, without zero-point energy, spin–orbit coupling or a Hubbard U. VASP gives the energies, forces and stresses, and our own optimiser moves the atoms and the cell, with the stress corrected for the finite cutoff."}, "structure": {"cell": {"a": 4.761, "c": 13.616}, "sites": [["Mg", "6c", 0, 0, 0.1397], ["Si", "6c", 0, 0, 0.3423], ["O", "18f", 0.0116, 0.3811, 0.9261]], "relaxed_in": "vdW-DF-cx", "starting_structure": "a calculated one from the Materials Project", "before_relaxation": {"space_group": "R-3", "cell": {"a": 4.787, "c": 13.729}, "sites": [["Mg", "6c", 0, 0, 0.1396], ["Si", "6c", 0, 0, 0.3421], ["O", "18f", 0.0114, 0.3815, 0.9265]]}}, "values": {"volume_Å3_per_atom": 8.91, "density_g_per_cm3": 3.74, "formation_energy_eV_per_atom": -2.856, "band_gap_eV": 6.1, "least_direct_gap_eV": 6.21, "magnetic_order": "none"}, "notes_on_the_results": {"notes": ["Relaxed MgSiO₃: space group R-3, 10 atoms in the primitive cell, 8.91 Å³ per atom, 3.74 g/cm³", "Neighbours: Mg has 6 O (3 at 2.00 and 3 at 2.18 Å) [MgO₆ octahedron, angles 70 to 101°]. Si has 6 O (3 at 1.78 and 3 at 1.84 Å) [SiO₆ octahedron, angles 81 to 97°]. O has 2 Si at 1.78 and 1.84 Å and 2 Mg at 2.00 and 2.18 Å. The shortest Mg–Si distance is 2.76 Å, Si–Si 2.76 Å and Mg–Mg 2.85 Å.", "Formation energy: −2.856 eV per atom, from hcp Mg (space group P6_3/mmc), Si (space group Fd-3m) and O₂ molecules.", "Magnetism: no moments survive from a start with parallel spins.", "Band gap (vdW-DF-cx): 6.10 eV, indirect, from a point near k = (0.12, 0.15, 0.06) to Γ. The least direct gap is 6.21 eV, at Γ. Here k is in the reciprocal axes of the conventional cell."]}, "run_times": {"this_calculation": ["VASP, vdW-DF-cx single point, 2 runs (10 atoms): 26 s (4×4×4 k-mesh, spin-polarised, light settings) and 36 s (245 k-points) on 16 vCPUs.", "The learned potential PET-OMat, finite-difference Hessian to precondition DFT's relaxation (10 atoms): 11 s on 4 vCPUs (Intel Xeon).", "VASP, vdW-DF-cx relaxation (10 atoms, 4×4×4 k-mesh, 3 steps): 46 s on 16 vCPUs (AMD EPYC).", "VASP, vdW-DF-cx single point with band energies (10 atoms, 100 k-points, bands at 200 k-points): 99 s on 16 vCPUs (AMD EPYC).", "Together these used 56 vCPU-minutes."]}}